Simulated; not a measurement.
{"formula": "Ta6CrMn5", "space_group": "Cmmm", "property": "plasma frequency and Fermi velocity", "method": {"name": "r²SCAN", "program": "The DFT code and BoltzTraP2 26.3.1", "known_error": "In our tests on 28 metals, its plasma frequencies missed the measured ones by 13% in the median and were mostly too high, most of all in the magnets Fe and FeSn, at 1.7 and 2.6 times the measured."}, "notes": ["BoltzTraP2 interpolated the bands from 9936 irreducible k-points. The sums over the Fermi surface are at 300 K, without spin–orbit coupling. The plasma frequency is Drude's, unscreened. All electrons are taken to have one mean free path λ, which isn't calculated. Correlations that make electrons heavier are left out.", "These are the figures of the magnetic order that is given, and can change much with that order.", "The remaining notes are on the crystal's structure and ground state.", "r²SCAN puts the magnetic metals Cr, Fe and Co too low in energy beside many of their compounds, so one that has been made can seem unstable, most of all where that element is among its competing phases."], "caution": "The crystal's structure or ground state is in some doubt; see the notes after the results.", "structure": {"cell": {"a": 4.312, "b": 12.946, "c": 6.102}, "sites": [["Ta", "4k", 0, 0, 0.2502], ["Ta", "8n", 0, 0.3332, 0.25], ["Cr", "2b", 0.5, 0, 0], ["Mn", "2c", 0.5, 0, 0.5], ["Mn", "4i", 0, 0.1674, 0], ["Mn", "4j", 0, 0.1671, 0.5]], "relaxed_in": "r²SCAN", "starting_structure": "a calculated one from the Alexandria database"}, "values": {"plasma_frequency_eV": 4.23, "rms_fermi_velocity_1e5_m_per_s": 4.43, "resistivity_times_mean_free_path_1e-16_ohm_m2": 14.8, "lowest_plasma_frequency_eV": 4.12, "highest_plasma_frequency_eV": 4.34, "resistivity_times_mean_free_path_along_best_axis_1e-16_ohm_m2": 14.3, "resistivity_times_mean_free_path_along_worst_axis_1e-16_ohm_m2": 15.2, "spin_polarisation_of_current_percent": 0}, "ground_state": {"method": "r²SCAN", "program": "dft", "energy_above_hull_meV_per_atom": 18, "magnetic_order": "ferromagnetic", "kind_of_order_is_decided_in_this_method": false}, "notes_on_the_results": {"notes": ["The plasma frequency is 4.34 eV along c, 4.24 along a and 4.12 along b, with a root mean square of 4.23.", "The resistivity times λ is 14.3 × 10⁻¹⁶ Ω m² along c, 14.8 along a and 15.2 along b, with a harmonic mean of 14.8.", "The mean plasma frequency is 3.00 eV for the majority spin and 2.99 eV for the minority spin, which add in squares. In these sums the two spins have 0.14 and 0.36 states per eV and atom, with root-mean-square velocities of 6.01 and 3.67 × 10⁵ m/s. With one relaxation time, the current's spin polarisation is 0%.", "The remaining notes are on the crystal's structure and ground state.", "The magnetic order is undecided, since the lowest states are too close to rank with confidence. DFT often gives a metal weak moments that the real one lacks, so this one's may not be real."]}, "run_times": {"this_property": ["r²SCAN single point with band energies, 36 runs (12 atoms, 540 k-points, spin-polarised): from 26 s (bands at 88 k-points) to 61 s (bands at 552 k-points) on 16 vCPUs (AMD EPYC), summing to 27 min.", "BoltzTraP2, band interpolation and Boltzmann transport, 4 runs (12 atoms): from 7 s (17 bands, 88 irreducible k-points) to 17 s (18 bands, 1,296 irreducible k-points) on 4 vCPUs (Intel Xeon), summing to 42 s.", "BoltzTraP2, band interpolation and Boltzmann transport, 2 runs (12 atoms, 18 bands): 48 s (3,531 irreducible k-points) and 5.7 min (9,936 irreducible k-points) on 32 vCPUs.", "Together these used 11 vCPU-hours."]}}